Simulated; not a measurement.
{"material": "amorphous Sb₃₅Se₆₅", "family": "infrared chalcogenide glasses", "design": {"base": "Se", "second": "Sb", "second_percent": 35, "third": null, "third_percent": 0, "fourth": null, "fourth_percent": 0}, "nominal_atomic_percent": {"Sb": 35.0, "Se": 65.0}, "method": "One cell of this glass. A learned potential (a NEP) made a melt of about 99 atoms at 1400 K. The DFT code then cooled it on r²SCAN+rVV10's own forces, from 1200 to 300 K at 14 K/ps under 0.3 GPa, at Γ, with large-core PAW datasets, a cutoff of 300 eV, a smearing of 0.15 eV, steps of 10 fs and a loose convergence of the electrons. It then relaxed the atoms and the volume at 0 K, with its usual datasets. One cell's values scatter about the glass's. The load was chosen to bring six trial glasses near their measured densities when a learned potential cooled them. So fast a quench leaves more disorder than a real glass has, and the composition may really crystallise or unmix. The DFT code calculated the cells in r²SCAN+rVV10 at Γ, without spin. A cell counts as relaxed if no force is over 0.15 eV/Å. A learned potential proposes how the ions follow a strain or a field, and directions in which it slides are pinned. That can leave one cell's modulus a fifth too high. The moduli are Voigt's averages, an upper bound. Neighbours are counted within 0.4 Å of the sum of their covalent radii but not across four-membered rings, and their means are over the atoms. The mean bond length averages each kind of bond's median. The formation energy is from the elements' crystals, in the same build and at the same cutoff but on their own k-meshes, with no correction. The electrons' responses are plain r²SCAN's. ε∞ and the Born charges are by perturbation theory, on a shifted 2×2×2 mesh. The spectrum is the DFT code's, of independent electrons on a 2×2×2 mesh, with the empty bands raised by HSE06's shift. Tauc's line is fitted where α is 100,000 to 400,000 per cm. The index is at 1550 nm, from that spectrum alone. The index leaves out the defects' absorption, below the Tauc gap or under 0.25 eV in r²SCAN. From that cut up to the foot of the range of Tauc's fit, or to 0.2 eV above the cut if that is higher, ε₂ is capped by a curve of Tauc's form, (1 − cut/E)², which is scaled to meet the spectrum there, so that ε₂ falls to zero with no step. That shape is a choice. The cut, and the share of ε₂ that the cap keeps, are the whole glass's. A nearly gapless cell's index can be a fifth from the others'. In plain r²SCAN this cell's gap is 1.08 eV at Γ, but 0.98 eV on the spectrum's mesh, so a gap at Γ overstates its band gap.", "check_against_measurements": "None of these values has been checked against measurements.", "atoms_in_the_cell": {"Sb": 34, "Se": 64}, "density_g_per_cm3": 5.126, "youngs_modulus_gpa": null, "mean_coordination": 2.429, "mean_bond_length_angstrom": 2.599, "formation_energy_ev_per_atom": -0.153, "static_dielectric_constant": 24.032, "refractive_index": 3.182, "tauc_gap_ev": 1.434, "bulk_modulus_gpa": null, "shear_modulus_gpa": null, "electronic_dielectric_constant": 10.199, "hse06_gap_between_levels_at_gamma_ev": 1.466, "failures": [], "structure_relaxed_by_dft": {"cubic_cell_side_angstrom": 14.388, "positions_angstrom": {"Sb": [[1.07, 6.128, 14.003], [9.035, 3.122, 14.283], [6.649, 8.436, 7.69], [12.26, 0.027, 4.366], [2.415, 9.27, 7.273], [7.288, 1.954, 10.648], [3.175, 8.89, 3.149], [4.577, 9.279, 10.908], [0.149, 11.743, 4.437], [10.969, 10.833, 3.612], [6.425, 2.823, 2.894], [3.95, 13.33, 11.069], [14.215, 11.418, 11.349], [1.194, 3.767, 7.588], [13.122, 8.804, 14.056], [8.907, 10.463, 10.176], [4.398, 1.562, 7.631], [8.841, 13.874, 6.317], [2.304, 2.878, 12.487], [9.972, 6.9, 7.652], [5.895, 5.895, 0.401], [10.38, 6.599, 12.102], [2.807, 4.335, 4.122], [0.455, 2.592, 1.659], [13.726, 7.026, 9.745], [1.332, 13.905, 8.218], [10.48, 14.355, 9.328], [9.937, 10.879, 13.772], [8.929, 14.059, 1.864], [8.473, 5.679, 4.131], [12.709, 0.08, 12.633], [2.909, 13.793, 0.977], [5.688, 13.495, 4.212], [12.002, 5.286, 1.829]], "Se": [[0.563, 11.26, 6.95], [0.431, 14.359, 1.461], [13.287, 9.605, 3.758], [11.795, 8.902, 11.844], [10.918, 9.088, 1.059], [6.653, 1.021, 5.708], [0.723, 2.881, 4.488], [8.273, 7.472, 9.57], [8.706, 8.188, 3.978], [11.725, 5.398, 10.154], [9.519, 9.186, 6.348], [8.245, 11.664, 1.179], [2.592, 8.239, 14.276], [12.06, 5.247, 13.622], [11.733, 12.907, 2.164], [10.059, 1.311, 4.892], [0.119, 6.011, 2.078], [0.64, 13.886, 11.556], [4.464, 10.589, 6.276], [7.981, 9.306, 12.932], [3.491, 4.59, 6.633], [2.253, 1.86, 9.303], [6.795, 10.807, 8.764], [2.417, 11.37, 3.243], [4.889, 11.203, 14.039], [5.905, 5.404, 3.619], [1.891, 7.882, 5.099], [12.6, 2.679, 8.167], [13.346, 7.608, 7.209], [5.938, 3.895, 9.494], [11.829, 12.362, 11.1], [8.031, 5.43, 6.69], [11.601, 1.683, 10.957], [10.734, 10.201, 8.397], [8.665, 13.176, 10.735], [6.256, 0.073, 1.83], [13.341, 0.518, 7.423], [4.443, 7.568, 8.944], [5.351, 9.296, 4.509], [14.246, 2.688, 13.211], [6.35, 3.205, 0.204], [12.049, 4.082, 6.294], [8.84, 3.932, 11.908], [13.809, 5.65, 5.928], [2.93, 14.274, 6.229], [13.793, 11.296, 13.966], [8.447, 6.39, 0.732], [7.4, 8.522, 0.767], [4.705, 4.672, 11.338], [6.058, 12.45, 12.337], [8.843, 2.034, 8.614], [3.819, 1.017, 13.464], [3.176, 11.156, 9.656], [2.99, 4.465, 0.108], [12.242, 2.661, 1.966], [3.975, 2.141, 3.296], [2.635, 11.753, 13.708], [5.954, 6.5, 12.195], [9.118, 0.583, 13.776], [1.348, 5.442, 9.609], [11.478, 12.387, 5.827], [2.196, 8.633, 11.959], [7.906, 12.166, 4.574], [5.663, 14.239, 9.237]]}}, "notes_on_the_results": {"why_null": "Values of youngs_modulus_gpa, bulk_modulus_gpa and shear_modulus_gpa that aren't known to be sound are left out."}, "run_times": ["melt and quench on a learned NEP in LAMMPS, and an anneal on PET-MAD-S 1.6, of which only 4 hot melts are used here, 6 runs (97 to 102 atoms): 895 to 1,248 s each on 4 vCPUs (AMD EPYC).", "r²SCAN+rVV10 dynamics in the DFT code, for one of a quench's four stages, 16 runs (97 to 102 atoms): 2,012 to 8,867 s each on 16 vCPUs (AMD EPYC, Intel Xeon).", "r²SCAN+rVV10 relaxation, 4 runs (97 to 102 atoms): 119 to 340 s each on 8 vCPUs (Intel Xeon).", "r²SCAN+rVV10 elastic constants in the DFT code, with the ions' moves proposed by the learned potential PET-MAD-S 1.6, 4 runs (97 to 102 atoms): 197 to 415 s each on 16 vCPUs (AMD EPYC, Intel Xeon).", "r²SCAN optical spectrum and HSE06 levels in the DFT code, 4 runs (97 to 102 atoms): 212 to 313 s each on 16 vCPUs (AMD EPYC, Intel Xeon).", "r²SCAN response to a field in the DFT code, 4 runs (97 to 102 atoms): 443 to 1,231 s each on 16 vCPUs (AMD EPYC, Intel Xeon).", "r²SCAN+rVV10 force constants in the DFT code, along moves proposed by the learned potential PET-MAD-S 1.6, 4 runs (97 to 102 atoms): 129 to 328 s each on 16 vCPUs (AMD EPYC, Intel Xeon)."]}